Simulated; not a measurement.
{"formula": "NH6PO4", "space_group": "I-42d", "property": "electronic permittivity and Born charges", "method": {"name": "HSE06 perturbation theory, with the ions held, on the structure from r²SCAN", "program": "dft", "known_error": "In our tests of HSE06 on 19 crystals without moments, the electronic permittivity was typically 2% from the measured one, and at worst 35% too low, but no tested crystal was molecular or hydrogen-bonded."}, "notes": ["The indices and the reflectance, at normal incidence, hold well below the gap and above the vibrations, and the polarisability is by Clausius and Mossotti's relation. A single permittivity is a mean over directions, and the single index and the reflectance follow from the mean electronic permittivity. The principal indices are listed lowest first, and the birefringence is their spread.", "Tensors have x along a and y in the plane of a and b, and a Born tensor is that of the atom at its site's listed position, with a row for each direction of the field. An element's sites are numbered in the structure's order.", "The remaining notes are on the crystal's structure and ground state.", "The gap in r²SCAN is typically 20 to 30% too narrow, by our tests."], "caution": "Some of these results are doubtful; see the notes after them.", "values": {"electronic_permittivity": 2.27, "refractive_index": 1.51, "principal_refractive_indices": [1.46, 1.531, 1.531], "birefringence": 0.071, "reflectance_below_the_gap": 0.041, "electronic_polarisability_Å3_per_formula_unit": 7.37, "electronic_permittivity_tensor": [[2.34, 0, 0], [0, 2.34, 0], [0, 0, 2.13]], "born_charges_e": [{"site": "N", "mean": -0.68, "tensor": [[-0.75, 0, 0], [0, -0.75, 0], [0, 0, -0.56]]}, {"site": "H1", "mean": 1.09, "tensor": [[0.27, 0, 0], [0, 2.65, -0.27], [0, -0.69, 0.36]]}, {"site": "H2", "mean": 0.51, "tensor": [[0.26, 0.11, 0.04], [0.14, 0.84, 0.25], [0.04, 0.25, 0.42]]}, {"site": "P", "mean": 3.31, "tensor": [[3.31, -0.43, 0], [0.43, 3.31, 0], [0, 0, 3.3]]}, {"site": "O", "mean": -1.71, "tensor": [[-2.24, -0.4, -0.45], [-0.16, -1.6, -0.42], [-0.57, -0.48, -1.29]]}]}, "measured": ["The measured refractive index is 1.48, for light polarised along c, by oil immersion, on grains (Swanson et al., NBS Circular 539, 1955).", "The measured refractive index is 1.529, for light polarised in the basal plane, by oil immersion, on grains (Swanson et al., NBS Circular 539, 1955).", "An index that is measured with visible or near-infrared light lies above its long-wavelength limit, and the more so the nearer the light is to the gap.", "Measured: refractive index 1.52 (single crystal, ruby laser light).", "Measured: refractive index 1.48 (at 546 nm).", "Measured: size of the birefringence 0.0454 (single crystal, at 589 nm, negative uniaxial).", "Measured: size of the birefringence 0.045 (single crystal, green light, optically negative)."], "structure": {"cell": {"a": 7.371, "c": 7.633}, "sites": [["N", "4a", 0, 0, 0], ["H", "8d", 0.3551, 0.25, 0.125], ["H", "16e", 0.0185, 0.6136, 0.3264], ["P", "4b", 0, 0, 0.5], ["O", "16e", 0.0881, 0.6493, 0.8632]], "relaxed_in": "r²SCAN", "starting_structure": "a calculated one from the Materials Project"}, "ground_state": {"method": "r²SCAN", "program": "dft", "energy_above_hull_meV_per_atom": 6, "magnetic_order": "none"}, "notes_on_the_results": {"notes": ["The structure's stability wasn't tested in HSE06. In r²SCAN a vibration at Γ is imaginary, at 744i cm⁻¹.", "The remaining notes are on the crystal's structure and ground state.", "The crystal lies 6 meV per atom above another structure of this formula, one from the Materials Project in space group Fdd2, made of separate H₂PO₄ and NH₄ groups."]}, "run_times": {"this_property": ["HSE06 single point (24 atoms, 16 k-points): 9 s on 16 vCPUs (AMD EPYC).", "HSE06 DFPT permittivity and Born charges with their ground state (24 atoms, 16 k-points, further k-points of its own for the field's response): 30 s on 16 vCPUs (AMD EPYC).", "Together these used 10 vCPU-minutes."]}}